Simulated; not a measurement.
{"film": "amorphous Nb₂O₅", "guest": "Ga", "charge": "+3", "method": "Plane-wave PAW DFT in our DFT code, at Γ, in fixed periodic cells with one added atom of the guest. Many starts were proposed by a learned potential, and r²SCAN found every structure here, with a cutoff of 330 eV, coarse grids and a held total spin. Energies are single points at those structures, with a free spin and the program's search for lower electronic states, in r²SCAN, r²SCAN+rVV10 and PBEsol at 570 eV, and in HSE06 and DD-PBE0 at 510 eV. (The cutoffs are smooth, and the program's warnings quote their upper ends, 10% higher.) Another method may prefer another site, spin or path than r²SCAN's. DD-PBE0 is PBE0 with 1/ε∞ of exact exchange, here 0.21. A full shell with a wide gap was tested for a magnetic state only in r²SCAN. There is no spin–orbit coupling, and no thermal or zero-point term. A cell's highest filled and lowest empty Kohn–Sham levels are given where they lie at the guest, shifted for its images, which can put them outside the gap.", "cells": "The film is modelled by 6 periodic cells, with no surface, which were chosen from 8 for a low energy and a wide gap. First the learned potential PET-MAD-S 1.6 quenched them from the melt at a median rate of about 60 K/ps, with springs to keep hot anions from pairing. r²SCAN, in an earlier build of our DFT code, then aged each by keeping whichever of over 100 local disturbances lowered it, and r²SCAN+rVV10 relaxed it to zero stress. This record uses 2 of them.", "check_against_measurements": "This film and charge haven't been checked. In the method's main check, which it missed, singly charged ions' barriers in SiO₂ and As₂Se₃ were about a quarter too low. Six looser comparisons were from 56% too low to 31% too high, and four disputed or doubtful measurements were missed by factors of 2 to 9.", "known_errors": "Cells' barriers scatter by a median 21% of their mean. A missed chain leaves a barrier too high, and a missed site too low. Searched twice as hard from another seed, 11 barriers under 2.8 eV moved by a mean of 7% (37% at worst). Higher ones are usually too high: 11 moved by a mean of 12% (39% at worst), mostly downwards. The RPA, at r²SCAN's structures, differed from 113 full shells' barriers by a mean of 4%, and VASP's r²SCAN from 14 barriers by 1%. In cells four times as large, 9 barriers at charge +1 moved by a mean of 1.4%, and 3 other saddles weren't found again. Real films have rarer and deeper traps, and other defects, than a few small cells do.", "film_alone": {"atoms_in_a_cell": {"Nb": 30, "O": 75}, "density_g_per_cm3": 4.68, "r²SCAN_permittivity_at_Γ_as_a_median_of_three_cells": {"static": 28.26, "optical": 4.8}, "gap_at_Γ_eV": {"r²SCAN": 3.12, "r²SCAN+rVV10": 3.12, "PBEsol": 2.72, "HSE06": 4.12, "DD-PBE0": 4.53}}, "definitions": "A cell's barrier is the highest top on the lowest chain of hops found that takes the guest from its lowest site to a site at least 10 Å away, and counts from the lowest site. The search, in r²SCAN, pulled the guest from the low sites in many directions, ran elastic bands between some of them, converged the saddles that mattered, and relaxed to both sides of each. The other methods were run only at the first site and r²SCAN's one or two highest tops, so they can miss their own highest. It's that atom's own barrier, with no field and no other defect. The charge is the whole cell's, and the barrier has no correction for its images. The film's strain energy is that of its atoms as they stand, with the guest taken away, over the untouched film. Its lasting change compares the last site with the first, each emptied and relaxed. Two of the film's atoms count as bonded up to 0.33 Å over their covalent radii's sum, unless both are Si, Ge, B or P and they share two or more N, O or C neighbours. A bond is listed as broken or made only if their distance also changes by over 0.5 Å, and a metal's contacts with metals, Si or Ge aren't listed.", "this_charge's_mean_energy_over_the_stablest_at_mid-gap_eV": {"r²SCAN": 0.0, "HSE06": 0.0}, "methods_spread_percent_of_r²SCAN's": 4, "methods_agree_on_the_cells'_order": false, "by_cell": {"cell 1": {"search": "161 pulls and 12 bands met 118 sites and 12 converged saddles, in 7,044 force calls, of which the last 4,132 gained little or nothing.", "r²SCAN": {"lowest_site": {"film's_bonds_changed": {"broken": {"Nb–O": 2}, "made": {"Nb–O": 5}}, "neighbours_Å": "O 1.84, O 1.86, O 1.88, O 2.01, O 2.02", "guest's_Bader_charge_e": 2.01, "cell's_moment_μB": 0, "film's_strain_energy_eV": 4.1, "atoms_within_3.6_Å_of_the_guest_xyz": "O 1.57 0.06 -0.96; O -0.93 1.60 -0.07; O -1.42 -1.03 -0.68; O 0.08 0.48 1.95; O 0.67 -1.81 0.62; Nb -0.98 -2.88 -0.08; Nb -1.12 2.00 2.00; O 2.80 -0.20 1.32; Nb 2.25 -2.00 -0.84; Nb 1.63 -0.86 2.55; O 0.49 -2.62 -1.75; O -1.17 1.20 -2.78; Nb -1.55 2.59 -1.62; Nb 3.42 0.84 -0.43"}, "highest_top": {"distance_from_the_lowest_site_Å": 9.9, "film's_bonds_changed_since_then": {"broken": {"Nb–O": 7}, "made": {"Nb–O": 3}}, "neighbours_Å": "O 1.90, O 1.91, O 1.97, O 1.99, O 2.13", "guest's_Bader_charge_e": 2.0, "cell's_moment_μB": 0, "film's_strain_energy_eV": 4.82, "atoms_within_3.6_Å_of_the_guest_xyz": "O -1.25 0.78 1.19; O 0.69 -0.94 -1.51; O 1.46 -0.59 1.18; O -1.39 0.55 -1.32; O 1.69 1.23 -0.40; O -1.68 -1.94 -0.56; Nb -2.13 2.11 -0.36; Nb 2.57 -0.73 -1.44; Nb 2.19 1.31 1.65; Nb -1.28 -1.16 -2.50; O 0.63 1.99 2.25; O -0.56 3.10 -0.38; Nb -0.94 1.01 3.16"}, "hops": [{"top_eV": 1.61, "neighbours_at_the_top_Å": "O 1.74, O 1.81, O 1.82", "next_site_eV": 0.92, "neighbours_there_Å": "O 1.83, O 1.86, O 1.88, O 1.89", "guest_moves_Å": 3.3, "film's_largest_move_Å": 2.0, "lesser_sites_passed": 4}, {"top_eV": 1.73, "neighbours_at_the_top_Å": "O 1.87, O 1.88, O 1.94, O 1.99", "next_site_eV": 0.03, "neighbours_there_Å": "O 1.81, O 1.94, O 1.94, O 1.99, O 2.02", "guest_moves_Å": 4.3, "film's_largest_move_Å": 0.6, "lesser_sites_passed": 2}, {"top_eV": 1.49, "neighbours_at_the_top_Å": "O 1.84, O 1.84, O 1.85, O 2.06, O 2.40", "next_site_eV": 0.69, "neighbours_there_Å": "O 1.81, O 1.82, O 1.84, O 1.89", "guest_moves_Å": 2.2, "film's_largest_move_Å": 0.7, "lesser_sites_passed": 1}, {"top_eV": 1.55, "neighbours_at_the_top_Å": "O 1.79, O 1.83, O 1.89, O 2.25, O 2.48", "next_site_eV": 0.39, "neighbours_there_Å": "O 1.80, O 1.88, O 1.88, O 1.89", "guest_moves_Å": 2.4, "film's_largest_move_Å": 0.6, "lesser_sites_passed": 1}, {"top_eV": 1.24, "neighbours_at_the_top_Å": "O 1.81, O 1.88, O 1.90, O 1.94", "next_site_eV": 0.48, "neighbours_there_Å": "O 1.83, O 1.87, O 1.89, O 1.95", "guest_moves_Å": 0.9, "film's_largest_move_Å": 1.6}, {"top_eV": 1.96, "neighbours_at_the_top_Å": "O 1.90, O 1.91, O 1.97, O 1.99, O 2.13", "next_site_eV": 1.44, "neighbours_there_Å": "O 1.87, O 1.89, O 1.90, O 1.94", "guest_moves_Å": 4.8, "film's_largest_move_Å": 1.6, "lesser_sites_passed": 5}], "film's_bonds_changed_at_the_end": {"broken": {"Nb–O": 6}, "made": {"Nb–O": 3}}, "lasting_change_in_the_film_eV": -0.01}}, "cell 2": {"search": "11 paths that a learned potential proposed, 392 pulls and 13 bands met 235 sites and 74 converged saddles, in 18,040 force calls, of which the last 3,674 gained little or nothing. It had gone on from a lower site that was found after it first ended.", "r²SCAN": {"lowest_site": {"film's_bonds_changed": {"broken": {"Nb–O": 5}, "made": {"Nb–O": 4}}, "neighbours_Å": "O 1.92, O 1.99, O 2.00, O 2.00, O 2.11, O 2.19", "guest's_Bader_charge_e": 2.05, "cell's_moment_μB": 0, "film's_strain_energy_eV": 3.09, "atoms_within_3.6_Å_of_the_guest_xyz": "O 1.42 -0.24 1.28; O -0.85 0.72 1.64; O 0.60 1.56 -1.11; O -1.22 -1.59 0.09; O 0.73 -1.32 -1.48; O -1.46 0.33 -1.59; Nb -1.03 -1.80 -2.03; Nb 0.64 -0.27 3.14; O 1.03 2.84 1.42; Nb -0.51 1.62 -2.88; O -0.45 -1.87 2.73; Nb 1.51 3.11 -0.37; Nb -1.23 -3.03 1.31"}, "highest_top": {"distance_from_the_lowest_site_Å": 4.4, "film's_bonds_changed_since_then": {"broken": {"Nb–O": 4}, "made": {"Nb–O": 6}}, "neighbours_Å": "O 1.84, O 1.85, O 1.87, O 1.89", "guest's_Bader_charge_e": 1.99, "cell's_moment_μB": 0, "film's_strain_energy_eV": 4.24, "atoms_within_3.6_Å_of_the_guest_xyz": "O -1.61 0.87 0.15; O 1.63 -0.88 0.05; O 0.15 0.23 1.85; O 0.09 0.11 -1.89; O -1.11 -2.24 -0.64; Nb -1.72 0.32 2.36; Nb 2.19 -0.72 -1.85; O 2.40 1.29 -1.45; Nb -1.03 -1.66 -2.41; Nb 2.15 -0.80 2.11; O -0.06 3.10 -0.45; O -2.08 -1.45 1.95; Nb -2.86 1.20 -1.28; O -2.55 -0.41 -2.18; O 2.81 1.04 1.60; O 0.93 -2.20 -2.44"}, "hops": [{"top_eV": 1.8, "neighbours_at_the_top_Å": "O 1.88, O 1.90, O 2.02, O 2.07, O 2.14, O 2.31", "next_site_eV": 1.29, "neighbours_there_Å": "O 1.94, O 1.94, O 1.94, O 1.95, O 1.96, O 2.44", "guest_moves_Å": 4.3, "film's_largest_move_Å": 2.5, "lesser_sites_passed": 6}, {"neighbours_at_the_top_Å": "O 1.84, O 1.85, O 1.87, O 1.89", "next_site_eV": 0.98, "neighbours_there_Å": "O 1.89, O 1.91, O 1.97, O 1.98, O 2.01", "guest_moves_Å": 3.2, "film's_largest_move_Å": 0.6, "lesser_sites_passed": 2}, {"top_eV": 1.62, "neighbours_at_the_top_Å": "O 1.76, O 1.80, O 1.89, O 2.45", "next_site_eV": 0.54, "neighbours_there_Å": "O 1.83, O 1.83, O 1.84, O 1.92", "guest_moves_Å": 2.7, "film's_largest_move_Å": 0.9, "lesser_sites_passed": 1}, {"top_eV": 1.69, "neighbours_at_the_top_Å": "O 1.80, O 1.82, O 1.83, O 2.43, O 2.47", "next_site_eV": 1.18, "neighbours_there_Å": "O 1.82, O 1.84, O 1.85, O 1.90", "guest_moves_Å": 4.8, "film's_largest_move_Å": 0.9, "lesser_sites_passed": 7}, {"top_eV": 1.98, "neighbours_at_the_top_Å": "O 1.86, O 1.87, O 1.88, O 1.90", "next_site_eV": 0.99, "neighbours_there_Å": "O 1.83, O 1.85, O 1.89, O 1.95, O 2.06", "guest_moves_Å": 2.1, "film's_largest_move_Å": 1.9, "lesser_sites_passed": 3}, {"top_eV": 1.99, "neighbours_at_the_top_Å": "O 1.73, O 1.77, O 1.79", "next_site_eV": 0.59, "guest_moves_Å": 3.0, "film's_largest_move_Å": 0.9}], "film's_bonds_changed_at_the_end": {"broken": {"Nb–O": 9}, "made": {"Nb–O": 7}}, "lasting_change_in_the_film_eV": 0.62}}}, "doubts": ["Some of these results are doubtful; see the notes after them."], "notes_on_the_results": {"doubts": ["In cell 2 the guest leaves the film damaged, so a lower way probably exists, which may be a collective one."]}, "run_times": ["further relaxations at one charge, in r²SCAN at the searches' cutoff, in our DFT code, 2 runs (106 atoms): 90 to 125 s each on one H100.", "a stretch of the search for hops, in r²SCAN at the searches' cutoff, in our DFT code, 4 runs (106 atoms): 310 to 884 s each on one H100.", "bands that could complete a lower chain, in r²SCAN at the searches' cutoff, in our DFT code, 2 runs (106 atoms): 30 to 41 s each on one H100.", "single points in r²SCAN, with the search for lower states, in our DFT code, 9 runs (105 to 106 atoms): 163 to 654 s each on 8 vCPUs (AMD EPYC 9755).", "single points in r²SCAN, then r²SCAN+rVV10, then PBEsol, with the search for lower states, in our DFT code, 5 runs (106 atoms): 151 to 226 s each on 8 vCPUs (AMD EPYC 9755).", "single points in HSE06, then DD-PBE0, with the search for lower states, in our DFT code, 5 runs (106 atoms): 17 to 23 s each on one H100.", "relaxations of the film with the guest taken out, in r²SCAN at the searches' cutoff, in our DFT code, 3 runs (105 atoms): 205 to 413 s each on 4 vCPUs (AMD EPYC 9755).", "searches for saddles and their ends with a learned potential, and not DFT, 2 runs (106 atoms): 690 to 710 s each on one shared H100.", "saddles from proposed paths, in r²SCAN at the searches' cutoff, in our DFT code (106 atoms): 209 s on one H100."]}